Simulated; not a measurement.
{"material": "amorphous Y₂O₃ on Si", "family": "amorphous oxides melted in DFT on cubic channels", "design": {"channel": "Si", "host": "Y", "guest": null, "share": 0.4, "nitrogen": 0}, "what": "one periodic stack of partly crystallised Y₂O₃ and Si(001), with two interfaces", "formula": "Y44O82Si88", "method": "A stack is periodic, with two abrupt interfaces on Si(001), and has no native oxide, interlayer, hydrogen or fixed charge. The insulator has just enough extra anions to take the electrons of the faces' cut bonds. The insulator was first melted and quenched between the faces by the learned potential PET-MAD. It was melted again by Langevin dynamics in r²SCAN (420 eV, Γ point, steps of 3 fs, every mass set to 25 u), for 3.6 ps at 4500 K, and cooled over 8.1 ps. The channel was held as the potential had left it, and its outer three planes were freed below 1100 K. Then r²SCAN relaxed it for up to about eight steps at one k-point, with the channel's inner planes held, and lined up the two sides by the potentials at their atoms. The insulator's edges are medians over 6 cells of the glass alone, which PET-MAD quenched and r²SCAN relaxed. They are from PBE0 with 1/ε∞ of exact exchange, in one snapshot of PET-MAD's zero-point and 300 K vibrations. The channel's edges are HSE06's at r²SCAN's lattice, with the valence edge raised as spin–orbit coupling raises r²SCAN's. The code is our DFT code, but for the channel's lattice and spin–orbit shift and the glass's ε∞, which are VASP's.", "check_against_measurements": {"summary": "This method failed its check, on eight pairs whose measured values were already known, all by internal photoemission in one group. The insulator's conduction edge over the channel's valence edge was 0.46 eV off about its mean miss (root mean square), where 0.35 was asked. The same stacks gave about 0.6 without the DFT melt, and one value for every pair would give 0.22. The edge lay 0.4 eV too low on silicon, on average, with ZrO₂'s 0.9 eV too low, and 0.4 eV too high on Ge and GaAs. Barriers for holes weren't scored. The channel's gap, which the barrier for electrons subtracts, is unchecked, as are the density, the permittivity and the bonds.", "properties": {}}, "caveats": ["The channel's faces keep much of the shape that the potential gave them. In trials, about three quarters of silicon's bonds to the insulator outlasted the DFT melt, and a third of Ge's and GaAs's. A silica-rich glass may melt only in part, as half or more of a silica layer's bonds outlasted it too.", "A stack has a gap if r²SCAN gives it over 0.3 eV at its one k-point. The others are averaged in, and the mean is unsound if they are the majority.", "By our own rule, a cell is partly crystallised if its cations' strongest Bragg peak is over half a perfect crystal's. Glassy ones have 0.15 to 0.4 of it, and some lie between.", "The hybrid's gaps of these glasses can miss those of real films by about 2 eV either way. Silica's is 9.9 eV against a measured 8.9 (Afanas'ev and Stesmans, 2000)."], "caution": "Some of these results are doubtful; see the notes after them.", "against_photoemission": "In this design's mean, the insulator's conduction edge over the channel's valence edge is 0.25 eV below the median of 2 series of measurements (whose values span 0.4 eV), and the barrier for holes is within 0.1 eV of the median of 2 series of measurements (whose values span 0.8 eV). Without the DFT melt, the insulator's conduction edge over the channel's valence edge is 0.16 eV below the median of 2 series of measurements (whose values span 0.4 eV), and the barrier for holes is 0.18 eV below the median of 2 series of measurements (whose values span 0.8 eV).", "this_stack": {"electron_barrier_ev": 1.642, "hole_barrier_ev": 2.704, "r2scan_gap_at_one_k_point_ev": 1.138}, "mean_of_all_stacks": {"electron_barrier_ev": 1.547, "hole_barrier_ev": 2.798, "percent_with_a_gap": 100.0}, "partly_crystallised": true, "strongest_bragg_peak_of_the_cations": 0.571, "mean_atom_of_the_channel_faces": {"bonds_to_insulator_anions": 2.062, "bonds_to_insulator_cations": 0.0, "bonds_along_the_face": 0.0, "share_with_under_four_bonds": 0.0}, "largest_force_left_ev_angstrom": 0.068, "without_the_dft_melt": {"electron_barrier_ev": 1.641, "hole_barrier_ev": 2.705}, "share_of_face_bonds_that_outlasted_the_dft_melt": 0.72, "share_of_insulator_bonds_that_outlasted_it": 0.22, "oxygen_oxygen_bonds": 0, "structure_from_learned_potential": {"lattice_angstrom": [[10.88, 0.0, 0.0], [0.0, 10.88, 0.0], [0.0, 0.0, 30.92]], "sites_fractional": [["Si", 0.0166, 0.0256, 0.4428], ["Si", 0.2339, 0.2323, 0.439], ["Si", 0.9662, 0.5032, 0.4459], ["Si", 0.2866, 0.7618, 0.445], ["Si", 0.4774, 0.9885, 0.4402], ["Si", 0.7819, 0.274, 0.4405], ["Si", 0.5258, 0.5185, 0.4368], ["Si", 0.7204, 0.7351, 0.4349], ["Si", 0.1205, 0.3879, 0.4025], ["Si", 0.3709, 0.1247, 0.3945], ["Si", 0.1256, 0.8689, 0.4034], ["Si", 0.3797, 0.6256, 0.3952], ["Si", 0.633, 0.373, 0.3962], ["Si", 0.8841, 0.1321, 0.3953], ["Si", 0.6187, 0.8832, 0.3942], ["Si", 0.8656, 0.6244, 0.3941], ["Si", 0.0073, 0.2591, 0.3527], ["Si", 0.2448, 0.994, 0.3533], ["Si", 0.0008, 0.7513, 0.3545], ["Si", 0.2485, 0.5003, 0.3539], ["Si", 0.501, 0.2504, 0.3528], ["Si", 0.7534, 0.0044, 0.3526], ["Si", 0.5004, 0.7522, 0.3506], ["Si", 0.7485, 0.498, 0.35], ["Si", 0.125, 0.125, 0.3079], ["Si", 0.375, 0.375, 0.3079], ["Si", 0.125, 0.625, 0.3079], ["Si", 0.375, 0.875, 0.3079], ["Si", 0.625, 0.125, 0.3079], ["Si", 0.875, 0.375, 0.3079], ["Si", 0.625, 0.625, 0.3079], ["Si", 0.875, 0.875, 0.3079], ["Si", 0.0, 0.0, 0.2639], ["Si", 0.25, 0.25, 0.2639], ["Si", 0.0, 0.5, 0.2639], ["Si", 0.25, 0.75, 0.2639], ["Si", 0.5, 0.0, 0.2639], ["Si", 0.75, 0.25, 0.2639], ["Si", 0.5, 0.5, 0.2639], ["Si", 0.75, 0.75, 0.2639], ["Si", 0.125, 0.375, 0.2199], ["Si", 0.375, 0.125, 0.2199], ["Si", 0.125, 0.875, 0.2199], ["Si", 0.375, 0.625, 0.2199], ["Si", 0.625, 0.375, 0.2199], ["Si", 0.875, 0.125, 0.2199], ["Si", 0.625, 0.875, 0.2199], ["Si", 0.875, 0.625, 0.2199], ["Si", 0.0, 0.25, 0.1759], ["Si", 0.25, 0.0, 0.1759], ["Si", 0.0, 0.75, 0.1759], ["Si", 0.25, 0.5, 0.1759], ["Si", 0.5, 0.25, 0.1759], ["Si", 0.75, 0.0, 0.1759], ["Si", 0.5, 0.75, 0.1759], ["Si", 0.75, 0.5, 0.1759], ["Si", 0.125, 0.125, 0.1319], ["Si", 0.375, 0.375, 0.1319], ["Si", 0.125, 0.625, 0.1319], ["Si", 0.375, 0.875, 0.1319], ["Si", 0.625, 0.125, 0.1319], ["Si", 0.875, 0.375, 0.1319], ["Si", 0.625, 0.625, 0.1319], ["Si", 0.875, 0.875, 0.1319], ["Si", 0.0026, 0.999, 0.0861], ["Si", 0.2513, 0.2491, 0.0855], ["Si", 0.0032, 0.4991, 0.0871], ["Si", 0.2511, 0.7499, 0.0872], ["Si", 0.5009, 0.9984, 0.0887], ["Si", 0.7522, 0.251, 0.089], ["Si", 0.5021, 0.5002, 0.086], ["Si", 0.7525, 0.7477, 0.086], ["Si", 0.1316, 0.3816, 0.0407], ["Si", 0.3772, 0.1168, 0.0426], ["Si", 0.128, 0.8719, 0.0405], ["Si", 0.3818, 0.6322, 0.0417], ["Si", 0.6351, 0.3756, 0.0429], ["Si", 0.881, 0.135, 0.0443], ["Si", 0.6285, 0.8797, 0.0438], ["Si", 0.8803, 0.6218, 0.0412], ["Si", 0.9906, 0.2723, 0.9972], ["Si", 0.2739, 0.9727, 0.9952], ["Si", 0.017, 0.7315, 0.9954], ["Si", 0.2409, 0.5284, 0.997], ["Si", 0.5248, 0.2284, 0.0034], ["Si", 0.7369, 0.0269, 0.0029], ["Si", 0.4919, 0.7757, 0.9975], ["Si", 0.7793, 0.4774, 0.9959], ["O", 0.4932, 0.8483, 0.816], ["Y", 0.9906, 0.017, 0.9303], ["Y", 0.6501, 0.8186, 0.6153], ["O", 0.192, 0.1802, 0.7706], ["Y", 0.7624, 0.7282, 0.9112], ["O", 0.4043, 0.9892, 0.7428], ["O", 0.029, 0.8387, 0.7235], ["O", 0.8858, 0.4944, 0.5691], ["O", 0.4334, 0.4583, 0.5695], ["O", 0.9832, 0.5903, 0.487], ["O", 0.4375, 0.4735, 0.7977], ["O", 0.7113, 0.5133, 0.6737], ["O", 0.9847, 0.6092, 0.6785], ["Y", 0.5127, 0.8153, 0.7385], ["Y", 0.3621, 0.0236, 0.8146], ["Y", 0.8605, 0.9795, 0.7107], ["Y", 0.4689, 0.6252, 0.534], ["O", 0.6137, 0.6175, 0.8756], ["Y", 0.3334, 0.1811, 0.9152], ["Y", 0.4754, 0.8308, 0.8927], ["O", 0.6446, 0.3124, 0.5666], ["Y", 0.1607, 0.6004, 0.9047], ["O", 0.4804, 0.4663, 0.4831], ["O", 0.2959, 0.4976, 0.9493], ["O", 0.9956, 0.7701, 0.5707], ["O", 0.1356, 0.3422, 0.6474], ["O", 0.237, 0.1631, 0.8564], ["Y", 0.3231, 0.638, 0.8146], ["O", 0.1304, 0.1251, 0.4575], ["O", 0.349, 0.1906, 0.5754], ["Y", 0.0271, 0.798, 0.6471], ["Y", 0.9998, 0.8338, 0.8069], ["Y", 0.4861, 0.4869, 0.7275], ["O", 0.882, 0.3716, 0.9784], ["O", 0.6167, 0.6336, 0.454], ["O", 0.6408, 0.6414, 0.5715], ["O", 0.535, 0.0436, 0.4842], ["O", 0.5109, 0.7931, 0.6676], ["O", 0.3008, 0.2615, 0.4851], ["Y", 0.7942, 0.6641, 0.7108], ["Y", 0.2847, 0.3316, 0.8135], ["Y", 0.1987, 0.1397, 0.5326], ["O", 0.6686, 0.8987, 0.8884], ["O", 0.1632, 0.6354, 0.6145], ["O", 0.8672, 0.1513, 0.8966], ["Y", 0.4724, 0.3028, 0.5282], ["Y", 0.7151, 0.6041, 0.8129], ["Y", 0.3536, 0.9897, 0.6155], ["O", 0.7262, 0.5306, 0.9507], ["O", 0.9845, 0.2935, 0.8303], ["O", 0.9623, 0.782, 0.9498], ["O", 0.9687, 0.5345, 0.8857], ["O", 0.4199, 0.3412, 0.8753], ["O", 0.7986, 0.9807, 0.9583], ["O", 0.33, 0.1204, 0.667], ["O", 0.1777, 0.9461, 0.7934], ["Y", 0.527, 0.4605, 0.9208], ["Y", 0.842, 0.2997, 0.5466], ["O", 0.1494, 0.4591, 0.7631], ["O", 0.3335, 0.6693, 0.7332], ["Y", 0.7575, 0.3244, 0.6935], ["O", 0.2802, 0.6969, 0.4927], ["O", 0.3823, 0.755, 0.5814], ["O", 0.617, 0.633, 0.7516], ["O", 0.215, 0.0264, 0.9511], ["Y", 0.0166, 0.495, 0.6227], ["O", 0.9156, 0.3188, 0.7348], ["Y", 0.9509, 0.9701, 0.5623], ["Y", 0.1165, 0.6419, 0.7349], ["Y", 0.0698, 0.1063, 0.8256], ["Y", 0.8433, 0.6748, 0.5367], ["O", 0.3793, 0.8795, 0.4533], ["O", 0.5575, 0.2876, 0.6535], ["O", 0.5524, 0.9931, 0.6047], ["O", 0.9007, 0.6186, 0.7705], ["O", 0.1269, 0.6281, 0.9814], ["O", 0.0482, 0.2106, 0.9551], ["Y", 0.8603, 0.3544, 0.8958], ["Y", 0.7078, 0.9327, 0.8167], ["O", 0.4366, 0.5123, 0.6561], ["Y", 0.3486, 0.3206, 0.6405], ["O", 0.9639, 0.9849, 0.6307], ["O", 0.8918, 0.0311, 0.785], ["O", 0.9453, 0.9964, 0.4877], ["O", 0.2255, 0.8651, 0.6589], ["Y", 0.4741, 0.1759, 0.723], ["O", 0.7928, 0.1043, 0.5609], ["O", 0.7118, 0.8698, 0.7474], ["O", 0.1911, 0.9572, 0.5608], ["O", 0.8524, 0.2948, 0.627], ["O", 0.46, 0.2906, 0.9619], ["O", 0.8771, 0.3821, 0.4608], ["O", 0.8095, 0.8101, 0.6616], ["O", 0.2064, 0.4921, 0.8492], ["Y", 0.6755, 0.1025, 0.9055], ["O", 0.8186, 0.7647, 0.8399], ["O", 0.6755, 0.131, 0.8298], ["O", 0.6269, 0.3177, 0.7493], ["O", 0.0454, 0.1108, 0.7001], ["O", 0.7385, 0.2092, 0.4847], ["O", 0.45, 0.0379, 0.8891], ["O", 0.3838, 0.8737, 0.9796], ["Y", 0.1967, 0.99, 0.7217], ["O", 0.4379, 0.1987, 0.7941], ["Y", 0.0107, 0.1782, 0.6348], ["Y", 0.7246, 0.998, 0.5044], ["Y", 0.8254, 0.237, 0.7909], ["Y", 0.3456, 0.6894, 0.6505], ["O", 0.7726, 0.797, 0.4784], ["Y", 0.6078, 0.4693, 0.6143], ["Y", 0.1922, 0.7534, 0.5549], ["O", 0.0208, 0.947, 0.8668], ["O", 0.7692, 0.4133, 0.8261], ["O", 0.1259, 0.6836, 0.8041], ["O", 0.5555, 0.73, 0.9529], ["O", 0.3498, 0.3334, 0.7137], ["O", 0.6594, 0.3152, 0.8993], ["Y", 0.5714, 0.3145, 0.8278], ["Y", 0.1221, 0.2984, 0.7227], ["O", 0.0301, 0.1917, 0.5615], ["Y", 0.0109, 0.4947, 0.8164], ["Y", 0.6692, 0.1488, 0.6169], ["O", 0.6283, 0.126, 0.9833], ["O", 0.7706, 0.8653, 0.5579], ["O", 0.3124, 0.7161, 0.8795], ["O", 0.7323, 0.1163, 0.6857]]}, "structure_after_r2scan_melt": {"lattice_angstrom": [[10.88, 0.0, 0.0], [0.0, 10.88, 0.0], [0.0, 0.0, 30.92]], "sites_fractional": [["Si", 0.0276, 0.031, 0.4459], ["Si", 0.2325, 0.2507, 0.4382], ["Si", 0.9635, 0.509, 0.4418], ["Si", 0.2847, 0.7673, 0.4454], ["Si", 0.4656, 0.9997, 0.4461], ["Si", 0.7924, 0.2718, 0.4412], ["Si", 0.5388, 0.5231, 0.44], ["Si", 0.7245, 0.7455, 0.4362], ["Si", 0.1176, 0.3964, 0.3989], ["Si", 0.3689, 0.1282, 0.3956], ["Si", 0.1274, 0.8751, 0.4039], ["Si", 0.386, 0.6262, 0.3973], ["Si", 0.637, 0.3717, 0.3981], ["Si", 0.8886, 0.127, 0.3976], ["Si", 0.6132, 0.8937, 0.3993], ["Si", 0.8617, 0.6355, 0.3931], ["Si", 0.0045, 0.258, 0.352], ["Si", 0.2461, 0.9987, 0.3535], ["Si", 0.0041, 0.7554, 0.3538], ["Si", 0.2531, 0.5038, 0.3534], ["Si", 0.5012, 0.252, 0.3535], ["Si", 0.7517, 0.0062, 0.3539], ["Si", 0.5051, 0.757, 0.3523], ["Si", 0.7488, 0.5009, 0.351], ["Si", 0.125, 0.125, 0.3079], ["Si", 0.375, 0.375, 0.3079], ["Si", 0.125, 0.625, 0.3079], ["Si", 0.375, 0.875, 0.3079], ["Si", 0.625, 0.125, 0.3079], ["Si", 0.875, 0.375, 0.3079], ["Si", 0.625, 0.625, 0.3079], ["Si", 0.875, 0.875, 0.3079], ["Si", 0.0, 0.0, 0.2639], ["Si", 0.25, 0.25, 0.2639], ["Si", 0.0, 0.5, 0.2639], ["Si", 0.25, 0.75, 0.2639], ["Si", 0.5, 0.0, 0.2639], ["Si", 0.75, 0.25, 0.2639], ["Si", 0.5, 0.5, 0.2639], ["Si", 0.75, 0.75, 0.2639], ["Si", 0.125, 0.375, 0.2199], ["Si", 0.375, 0.125, 0.2199], ["Si", 0.125, 0.875, 0.2199], ["Si", 0.375, 0.625, 0.2199], ["Si", 0.625, 0.375, 0.2199], ["Si", 0.875, 0.125, 0.2199], ["Si", 0.625, 0.875, 0.2199], ["Si", 0.875, 0.625, 0.2199], ["Si", 0.0, 0.25, 0.1759], ["Si", 0.25, 0.0, 0.1759], ["Si", 0.0, 0.75, 0.1759], ["Si", 0.25, 0.5, 0.1759], ["Si", 0.5, 0.25, 0.1759], ["Si", 0.75, 0.0, 0.1759], ["Si", 0.5, 0.75, 0.1759], ["Si", 0.75, 0.5, 0.1759], ["Si", 0.125, 0.125, 0.1319], ["Si", 0.375, 0.375, 0.1319], ["Si", 0.125, 0.625, 0.1319], ["Si", 0.375, 0.875, 0.1319], ["Si", 0.625, 0.125, 0.1319], ["Si", 0.875, 0.375, 0.1319], ["Si", 0.625, 0.625, 0.1319], ["Si", 0.875, 0.875, 0.1319], ["Si", 0.0035, 0.9965, 0.0874], ["Si", 0.2521, 0.243, 0.0871], ["Si", 0.0049, 0.4951, 0.0862], ["Si", 0.2504, 0.75, 0.0876], ["Si", 0.5067, 0.9919, 0.09], ["Si", 0.7482, 0.2517, 0.0876], ["Si", 0.4987, 0.5012, 0.0857], ["Si", 0.7593, 0.7392, 0.0863], ["Si", 0.1311, 0.366, 0.0407], ["Si", 0.3826, 0.1138, 0.0462], ["Si", 0.1196, 0.8682, 0.0406], ["Si", 0.3733, 0.6245, 0.0417], ["Si", 0.6232, 0.3729, 0.0386], ["Si", 0.8772, 0.1289, 0.0462], ["Si", 0.6308, 0.8712, 0.0452], ["Si", 0.8894, 0.6215, 0.0381], ["Si", 0.9777, 0.2626, 0.9973], ["Si", 0.2741, 0.9764, 0.0012], ["Si", 0.032, 0.7169, 0.9845], ["Si", 0.2368, 0.5099, 0.9949], ["Si", 0.5183, 0.2119, 0.9999], ["Si", 0.7384, 0.0195, 0.0045], ["Si", 0.4865, 0.7698, 0.0004], ["Si", 0.7748, 0.4742, 0.9963], ["O", 0.8384, 0.8044, 0.7679], ["Y", 0.0171, 0.9709, 0.9564], ["Y", 0.8228, 0.687, 0.6268], ["O", 0.4351, 0.3813, 0.6994], ["Y", 0.7206, 0.7207, 0.916], ["O", 0.7516, 0.3526, 0.6918], ["O", 0.0515, 0.8264, 0.8141], ["O", 0.6693, 0.1524, 0.5736], ["O", 0.4555, 0.375, 0.5592], ["O", 0.8787, 0.9395, 0.574], ["O", 0.7339, 0.0472, 0.8331], ["O", 0.7449, 0.3879, 0.5517], ["O", 0.8857, 0.1896, 0.6248], ["Y", 0.6161, 0.0042, 0.6189], ["Y", 0.564, 0.9209, 0.8272], ["Y", 0.0282, 0.7749, 0.7375], ["Y", 0.574, 0.2468, 0.5201], ["O", 0.1941, 0.6419, 0.8772], ["Y", 0.3849, 0.0743, 0.9032], ["Y", 0.3216, 0.7292, 0.9201], ["O", 0.1512, 0.4963, 0.56], ["Y", 0.2529, 0.4528, 0.8715], ["O", 0.6265, 0.6394, 0.4536], ["O", 0.3161, 0.4861, 0.9506], ["O", 0.2593, 0.6943, 0.4907], ["O", 0.0081, 0.7227, 0.5896], ["O", 0.1883, 0.2988, 0.7595], ["Y", 0.4802, 0.6074, 0.8172], ["O", 0.1383, 0.1364, 0.4553], ["O", 0.9363, 0.474, 0.6223], ["Y", 0.3174, 0.0333, 0.625], ["Y", 0.0328, 0.7587, 0.8813], ["Y", 0.733, 0.8518, 0.7098], ["O", 0.8767, 0.3689, 0.9788], ["O", 0.6583, 0.8038, 0.637], ["O", 0.1016, 0.61, 0.6945], ["O", 0.4928, 0.084, 0.488], ["O", 0.9981, 0.9693, 0.8893], ["O", 0.2708, 0.3024, 0.4864], ["Y", 0.5972, 0.5039, 0.7045], ["Y", 0.0829, 0.1755, 0.8798], ["Y", 0.8588, 0.1257, 0.5478], ["O", 0.6397, 0.7319, 0.8505], ["O", 0.9856, 0.5833, 0.4866], ["O", 0.8017, 0.9801, 0.9581], ["Y", 0.6065, 0.5418, 0.5542], ["Y", 0.7081, 0.2565, 0.8148], ["Y", 0.1784, 0.1593, 0.5316], ["O", 0.721, 0.5225, 0.9474], ["O", 0.4845, 0.1597, 0.6438], ["O", 0.4507, 0.5446, 0.8838], ["O", 0.1317, 0.7894, 0.9487], ["O", 0.4003, 0.0498, 0.8312], ["O", 0.4033, 0.7879, 0.8025], ["O", 0.4298, 0.6468, 0.5639], ["O", 0.5733, 0.9285, 0.7513], ["Y", 0.5306, 0.4264, 0.9289], ["Y", 0.9415, 0.4693, 0.5475], ["O", 0.2832, 0.2407, 0.8735], ["O", 0.3427, 0.4548, 0.8053], ["Y", 0.9238, 0.4835, 0.6987], ["O", 0.0163, 0.2573, 0.5514], ["O", 0.2551, 0.7776, 0.6181], ["O", 0.6257, 0.5678, 0.7729], ["O", 0.2264, 0.041, 0.9567], ["Y", 0.0827, 0.2733, 0.628], ["O", 0.018, 0.2971, 0.6967], ["Y", 0.9143, 0.7877, 0.5265], ["Y", 0.9984, 0.3537, 0.7928], ["Y", 0.2394, 0.9128, 0.8173], ["Y", 0.1412, 0.6013, 0.6234], ["O", 0.3742, 0.8842, 0.4637], ["O", 0.6004, 0.4914, 0.6273], ["O", 0.7738, 0.6255, 0.6926], ["O", 0.2012, 0.8839, 0.7426], ["O", 0.109, 0.5834, 0.9819], ["O", 0.0151, 0.186, 0.9543], ["Y", 0.863, 0.4124, 0.8897], ["Y", 0.797, 0.6271, 0.8042], ["O", 0.5087, 0.4623, 0.4873], ["Y", 0.4047, 0.3411, 0.6276], ["O", 0.1919, 0.9774, 0.5641], ["O", 0.8133, 0.4292, 0.8239], ["O", 0.9831, 0.0055, 0.4952], ["O", 0.9246, 0.8278, 0.671], ["Y", 0.8603, 0.1639, 0.7025], ["O", 0.3429, 0.0929, 0.7417], ["O", 0.0599, 0.3827, 0.8631], ["O", 0.4536, 0.925, 0.5825], ["O", 0.789, 0.6423, 0.5567], ["O", 0.5331, 0.716, 0.9529], ["O", 0.8819, 0.3873, 0.4585], ["O", 0.2891, 0.8929, 0.8865], ["O", 0.1058, 0.0943, 0.8127], ["Y", 0.7296, 0.107, 0.9037], ["O", 0.6602, 0.3081, 0.8895], ["O", 0.8679, 0.6372, 0.8741], ["O", 0.5487, 0.2337, 0.7757], ["O", 0.9609, 0.0081, 0.7344], ["O", 0.7476, 0.2072, 0.486], ["O", 0.8849, 0.2162, 0.8704], ["O", 0.4603, 0.2421, 0.9521], ["Y", 0.3949, 0.8403, 0.731], ["O", 0.4412, 0.6615, 0.6987], ["Y", 0.5267, 0.115, 0.717], ["Y", 0.3198, 0.8238, 0.5469], ["Y", 0.9189, 0.9951, 0.8053], ["Y", 0.462, 0.744, 0.6323], ["O", 0.7883, 0.8146, 0.4757], ["Y", 0.7381, 0.3268, 0.62], ["Y", 0.316, 0.4958, 0.5229], ["O", 0.913, 0.7566, 0.9522], ["O", 0.7043, 0.0439, 0.6842], ["O", 0.962, 0.5381, 0.7667], ["O", 0.3752, 0.8682, 0.9847], ["O", 0.2241, 0.42, 0.6503], ["O", 0.5673, 0.9942, 0.8983], ["Y", 0.3525, 0.2314, 0.7994], ["Y", 0.2613, 0.4576, 0.7201], ["O", 0.2608, 0.2144, 0.5938], ["Y", 0.146, 0.1022, 0.7309], ["Y", 0.0401, 0.9102, 0.6196], ["O", 0.635, 0.1191, 0.9876], ["O", 0.4464, 0.925, 0.6694], ["O", 0.8641, 0.2128, 0.7728], ["O", 0.1357, 0.0709, 0.6566]]}, "structure_after_r2scan": {"lattice_angstrom": [[10.88, 0.0, 0.0], [0.0, 10.88, 0.0], [0.0, 0.0, 30.92]], "sites_fractional": [["Si", 0.0242, 0.0289, 0.4462], ["Si", 0.2287, 0.2498, 0.4391], ["Si", 0.9635, 0.5061, 0.4434], ["Si", 0.2823, 0.7642, 0.4445], ["Si", 0.4613, 0.998, 0.4445], ["Si", 0.7864, 0.2716, 0.4415], ["Si", 0.5394, 0.5242, 0.4401], ["Si", 0.7243, 0.7461, 0.4358], ["Si", 0.1164, 0.3945, 0.3998], ["Si", 0.365, 0.1323, 0.3958], ["Si", 0.127, 0.8731, 0.4033], ["Si", 0.3853, 0.6271, 0.3978], ["Si", 0.6345, 0.3731, 0.3976], ["Si", 0.8855, 0.1277, 0.3975], ["Si", 0.6105, 0.8907, 0.3985], ["Si", 0.8649, 0.6338, 0.3936], ["Si", 0.0047, 0.2563, 0.3527], ["Si", 0.2456, 0.9979, 0.3532], ["Si", 0.0033, 0.7537, 0.3537], ["Si", 0.2525, 0.5042, 0.3538], ["Si", 0.5017, 0.251, 0.3533], ["Si", 0.7505, 0.0034, 0.3542], ["Si", 0.5024, 0.7554, 0.352], ["Si", 0.7505, 0.4992, 0.3507], ["Si", 0.125, 0.125, 0.3079], ["Si", 0.375, 0.375, 0.3079], ["Si", 0.125, 0.625, 0.3079], ["Si", 0.375, 0.875, 0.3079], ["Si", 0.625, 0.125, 0.3079], ["Si", 0.875, 0.375, 0.3079], ["Si", 0.625, 0.625, 0.3079], ["Si", 0.875, 0.875, 0.3079], ["Si", 0.0, 0.0, 0.2639], ["Si", 0.25, 0.25, 0.2639], ["Si", 0.0, 0.5, 0.2639], ["Si", 0.25, 0.75, 0.2639], ["Si", 0.5, 0.0, 0.2639], ["Si", 0.75, 0.25, 0.2639], ["Si", 0.5, 0.5, 0.2639], ["Si", 0.75, 0.75, 0.2639], ["Si", 0.125, 0.375, 0.2199], ["Si", 0.375, 0.125, 0.2199], ["Si", 0.125, 0.875, 0.2199], ["Si", 0.375, 0.625, 0.2199], ["Si", 0.625, 0.375, 0.2199], ["Si", 0.875, 0.125, 0.2199], ["Si", 0.625, 0.875, 0.2199], ["Si", 0.875, 0.625, 0.2199], ["Si", 0.0, 0.25, 0.1759], ["Si", 0.25, 0.0, 0.1759], ["Si", 0.0, 0.75, 0.1759], ["Si", 0.25, 0.5, 0.1759], ["Si", 0.5, 0.25, 0.1759], ["Si", 0.75, 0.0, 0.1759], ["Si", 0.5, 0.75, 0.1759], ["Si", 0.75, 0.5, 0.1759], ["Si", 0.125, 0.125, 0.1319], ["Si", 0.375, 0.375, 0.1319], ["Si", 0.125, 0.625, 0.1319], ["Si", 0.375, 0.875, 0.1319], ["Si", 0.625, 0.125, 0.1319], ["Si", 0.875, 0.375, 0.1319], ["Si", 0.625, 0.625, 0.1319], ["Si", 0.875, 0.875, 0.1319], ["Si", 0.0029, 0.9976, 0.0873], ["Si", 0.2519, 0.2452, 0.0865], ["Si", 0.0033, 0.4949, 0.0856], ["Si", 0.2479, 0.7497, 0.0874], ["Si", 0.5056, 0.9938, 0.0893], ["Si", 0.7467, 0.2529, 0.0877], ["Si", 0.499, 0.4994, 0.0854], ["Si", 0.7573, 0.7418, 0.0856], ["Si", 0.1275, 0.3641, 0.0396], ["Si", 0.3788, 0.1121, 0.0455], ["Si", 0.1174, 0.8651, 0.0411], ["Si", 0.3677, 0.6234, 0.0419], ["Si", 0.6214, 0.3712, 0.039], ["Si", 0.8758, 0.1281, 0.0457], ["Si", 0.6292, 0.8699, 0.0437], ["Si", 0.8849, 0.6206, 0.0384], ["Si", 0.9766, 0.2614, 0.9959], ["Si", 0.2725, 0.9729, 0.0013], ["Si", 0.0261, 0.7134, 0.9843], ["Si", 0.2313, 0.5069, 0.9951], ["Si", 0.5164, 0.2104, 0.9994], ["Si", 0.7357, 0.0187, 0.0034], ["Si", 0.4838, 0.7661, 0.0007], ["Si", 0.7741, 0.4739, 0.9958], ["O", 0.8297, 0.8009, 0.7682], ["Y", 0.0153, 0.9708, 0.9552], ["Y", 0.8237, 0.6893, 0.6256], ["O", 0.4255, 0.3851, 0.7005], ["Y", 0.7154, 0.7144, 0.9157], ["O", 0.739, 0.348, 0.6909], ["O", 0.042, 0.8176, 0.8143], ["O", 0.6598, 0.1444, 0.5704], ["O", 0.4562, 0.3735, 0.5599], ["O", 0.8723, 0.9405, 0.5764], ["O", 0.727, 0.0416, 0.833], ["O", 0.7408, 0.3826, 0.5566], ["O", 0.8729, 0.1957, 0.6245], ["Y", 0.615, 0.996, 0.6172], ["Y", 0.5582, 0.9229, 0.8256], ["Y", 0.0236, 0.7689, 0.7371], ["Y", 0.564, 0.2435, 0.5182], ["O", 0.1887, 0.6379, 0.8768], ["Y", 0.3761, 0.0696, 0.9018], ["Y", 0.3153, 0.7227, 0.9211], ["O", 0.1516, 0.4922, 0.5635], ["Y", 0.2477, 0.4487, 0.8686], ["O", 0.6332, 0.6359, 0.4548], ["O", 0.3089, 0.4818, 0.951], ["O", 0.2546, 0.6928, 0.4902], ["O", 0.011, 0.7297, 0.5872], ["O", 0.1784, 0.2936, 0.7606], ["Y", 0.4709, 0.6075, 0.8156], ["O", 0.1347, 0.1356, 0.4566], ["O", 0.9437, 0.497, 0.6242], ["Y", 0.3175, 0.0364, 0.624], ["Y", 0.026, 0.7488, 0.881], ["Y", 0.7303, 0.85, 0.7094], ["O", 0.8759, 0.368, 0.9773], ["O", 0.6569, 0.8028, 0.6361], ["O", 0.1038, 0.6044, 0.6984], ["O", 0.4914, 0.081, 0.4862], ["O", 0.9976, 0.9688, 0.8881], ["O", 0.2737, 0.3015, 0.4868], ["Y", 0.5905, 0.5082, 0.704], ["Y", 0.0735, 0.1726, 0.8772], ["Y", 0.8525, 0.1267, 0.5481], ["O", 0.6332, 0.7329, 0.8508], ["O", 0.9849, 0.5767, 0.4892], ["O", 0.8017, 0.9805, 0.9577], ["Y", 0.6037, 0.5362, 0.5554], ["Y", 0.705, 0.2482, 0.8144], ["Y", 0.1752, 0.1613, 0.533], ["O", 0.7156, 0.5182, 0.9478], ["O", 0.4967, 0.1746, 0.6409], ["O", 0.4423, 0.5371, 0.8818], ["O", 0.127, 0.7879, 0.949], ["O", 0.3896, 0.0455, 0.8296], ["O", 0.3964, 0.7889, 0.7998], ["O", 0.4198, 0.6428, 0.5645], ["O", 0.5728, 0.9293, 0.7504], ["Y", 0.5252, 0.4215, 0.9286], ["Y", 0.9365, 0.4693, 0.5504], ["O", 0.2771, 0.2403, 0.8713], ["O", 0.3282, 0.4612, 0.8018], ["Y", 0.9124, 0.4814, 0.6966], ["O", 0.0127, 0.2559, 0.5536], ["O", 0.2508, 0.7803, 0.6195], ["O", 0.6182, 0.5588, 0.7732], ["O", 0.2232, 0.0387, 0.9575], ["Y", 0.0745, 0.2725, 0.6291], ["O", 0.0088, 0.2966, 0.698], ["Y", 0.9111, 0.7905, 0.5269], ["Y", 0.9905, 0.3534, 0.7912], ["Y", 0.2306, 0.9079, 0.8178], ["Y", 0.1372, 0.6012, 0.6252], ["O", 0.3693, 0.883, 0.4625], ["O", 0.5819, 0.4903, 0.6268], ["O", 0.7655, 0.6241, 0.6915], ["O", 0.1923, 0.882, 0.743], ["O", 0.1043, 0.581, 0.9809], ["O", 0.0157, 0.1855, 0.9528], ["Y", 0.8553, 0.4084, 0.8898], ["Y", 0.7898, 0.6213, 0.8032], ["O", 0.5061, 0.4637, 0.487], ["Y", 0.3947, 0.3504, 0.6283], ["O", 0.1888, 0.9798, 0.5653], ["O", 0.8068, 0.4204, 0.8238], ["O", 0.9797, 0.0019, 0.4958], ["O", 0.9286, 0.8173, 0.6706], ["Y", 0.8533, 0.1664, 0.7012], ["O", 0.3391, 0.0903, 0.7383], ["O", 0.0527, 0.3783, 0.8606], ["O", 0.4502, 0.9181, 0.5826], ["O", 0.7876, 0.6389, 0.5566], ["O", 0.5292, 0.7104, 0.9541], ["O", 0.8789, 0.3845, 0.4577], ["O", 0.2909, 0.8856, 0.8858], ["O", 0.104, 0.0847, 0.8108], ["Y", 0.7224, 0.1038, 0.9038], ["O", 0.6545, 0.3036, 0.8907], ["O", 0.8604, 0.6261, 0.8746], ["O", 0.5428, 0.2247, 0.7756], ["O", 0.9526, 0.0038, 0.7335], ["O", 0.7445, 0.205, 0.4861], ["O", 0.8769, 0.2097, 0.8713], ["O", 0.4552, 0.2419, 0.9529], ["Y", 0.3908, 0.8473, 0.7298], ["O", 0.4462, 0.6704, 0.6982], ["Y", 0.5234, 0.1187, 0.7143], ["Y", 0.3089, 0.8181, 0.5486], ["Y", 0.913, 0.9912, 0.8034], ["Y", 0.4592, 0.7415, 0.6322], ["O", 0.79, 0.8142, 0.475], ["Y", 0.6991, 0.3033, 0.6208], ["Y", 0.311, 0.4935, 0.5233], ["O", 0.9094, 0.7504, 0.9507], ["O", 0.7002, 0.0432, 0.6818], ["O", 0.9499, 0.5365, 0.7645], ["O", 0.3744, 0.8659, 0.984], ["O", 0.2147, 0.4181, 0.6515], ["O", 0.5588, 0.9951, 0.8967], ["Y", 0.3483, 0.2243, 0.7972], ["Y", 0.2488, 0.4526, 0.723], ["O", 0.258, 0.2159, 0.5947], ["Y", 0.1393, 0.0953, 0.7308], ["Y", 0.0363, 0.9111, 0.6197], ["O", 0.6354, 0.1221, 0.9851], ["O", 0.4475, 0.9352, 0.6682], ["O", 0.8601, 0.2069, 0.7731], ["O", 0.1324, 0.0724, 0.6564]]}, "definitions": "The barrier for holes is the channel's valence edge less the insulator's, and that for electrons is the insulator's conduction edge less the channel's. By our own rule, the glass's valence edge passes over one filled level for every 20 anions, which in oxides usually puts it 0.2 to 0.7 eV under the highest, and with nitrogen can put it further. Its conduction edge passes over up to as many empty levels that are spread over fewer than ten atoms.", "notes_on_the_results": {"caveats": ["Half or more of this design's stacks partly crystallised, so its mean barriers aren't those of a wholly amorphous insulator."]}, "run_times": ["r²SCAN and HSE06 on the channel's crystal in our DFT code (8 atoms): 26 s on 16 vCPUs (Intel Xeon).", "melt, quench and vibrations of the glass with PET-MAD, 6 runs (100 atoms): 794 to 1,457 s each on 4 vCPUs (AMD EPYC, Intel Xeon).", "r²SCAN relaxation of the glass in our DFT code, 6 runs (100 atoms): 71 to 793 s each on 16 vCPUs (AMD EPYC, Intel Xeon).", "levels of the glass in our DFT code, once with HSE06 and twice with dielectric-dependent PBE0, 6 runs (100 atoms): 268 to 374 s each on 16 vCPUs (AMD EPYC, Intel Xeon).", "melt and quench of the insulator on the channel with PET-MAD, 10 runs (214 atoms): 526 to 1,783 s each on 16 vCPUs (AMD EPYC, Intel Xeon).", "r²SCAN dynamics of the stack in our DFT code, 390 runs (214 atoms): 381 to 2,705 s each on 16 vCPUs (AMD EPYC, Intel Xeon).", "r²SCAN relaxation of the stack in our DFT code, 20 runs (214 atoms): 92 to 303 s each on 16 vCPUs (AMD EPYC, Intel Xeon)."]}